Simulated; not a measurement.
{"series": "Ions by the loss of H from SnH₄₋ₙEtₙ, in the gas", "what_changes": "the number of H ligands that Et replaces, n", "about": "These values are gathered from the members' own records, and the series may have further members that aren't given here. A pair of members is compared in the methods that have both. The methods disagree on it if two put it in opposite orders, each by more than any stated margin, and it's otherwise too close to tell if one is within that margin. Signs are counted likewise. A percentage is null where the mean size is within the margin. Agreement between methods doesn't show that they're right.", "quantities": [{"quantity": "the threshold at 0 K of dissociative attachment, with the electron on what is lost, in eV", "methods_and_checks": ["A threshold is the least energy that an electron has to bring for the parts at rest, with no barrier or resonance calculated, and a negative one means that the step gives out energy. Single points in PySCF, in a triple-zeta basis with diffuse functions (quadruple zeta for CCSD(T)), on ωB97X-D3(BJ) structures, with a shared spin–orbit shift and, unless the value is vertical, zero-point energy. A member may never have been made. Each ion has the lowest form that any start reached. Other isomers weren't searched for, and may lie lower. Thresholds of attachment aren't checked against measurements."], "members": [{"member": "e⁻ + SnH3Et → SnH2Et + H⁻", "ωB97M-V": 2.45, "PBE0-D3(BJ)": 2.51, "r²SCAN-D4": 2.42, "B2GP-PLYP-D3(BJ)": 2.63, "CCSD(T)": 2.51}, {"member": "e⁻ + SnH2Et2 → SnHEt2 + H⁻", "ωB97M-V": 2.46, "PBE0-D3(BJ)": 2.51, "r²SCAN-D4": 2.41, "B2GP-PLYP-D3(BJ)": 2.63, "CCSD(T)": 2.51}, {"member": "e⁻ + SnHEt3 → SnEt3 + H⁻", "ωB97M-V": 2.45, "PBE0-D3(BJ)": 2.5, "r²SCAN-D4": 2.39, "B2GP-PLYP-D3(BJ)": 2.62, "CCSD(T)": 2.51}], "agreement": {"margin": 0.05, "all methods": {"on_each_member's_sign": {"agree": 3, "disagree": 0}, "on_each_pair's_order": {"agree": 0, "disagree": 0, "too_close_to_tell": 3}}, "PBE0-D3(BJ) against ωB97M-V": {"on_each_member's_sign": {"agree": 3, "disagree": 0}, "on_each_pair's_order": {"agree": 0, "disagree": 0, "too_close_to_tell": 3}, "mean_difference": 0.0533, "mean_absolute_difference_as_percent_of_the_mean_size": 2.2, "mean_absolute_difference_in_changes_between_members_as_percent_of_their_mean_size": null}, "r²SCAN-D4 against ωB97M-V": {"on_each_member's_sign": {"agree": 3, "disagree": 0}, "on_each_pair's_order": {"agree": 0, "disagree": 0, "too_close_to_tell": 3}, "mean_difference": -0.0467, "mean_absolute_difference_as_percent_of_the_mean_size": 1.9, "mean_absolute_difference_in_changes_between_members_as_percent_of_their_mean_size": null}, "B2GP-PLYP-D3(BJ) against ωB97M-V": {"on_each_member's_sign": {"agree": 3, "disagree": 0}, "on_each_pair's_order": {"agree": 0, "disagree": 0, "too_close_to_tell": 3}, "mean_difference": 0.173, "mean_absolute_difference_as_percent_of_the_mean_size": 7.1, "mean_absolute_difference_in_changes_between_members_as_percent_of_their_mean_size": null}, "CCSD(T) against ωB97M-V": {"on_each_member's_sign": {"agree": 3, "disagree": 0}, "on_each_pair's_order": {"agree": 0, "disagree": 0, "too_close_to_tell": 3}, "mean_difference": 0.0567, "mean_absolute_difference_as_percent_of_the_mean_size": 2.3, "mean_absolute_difference_in_changes_between_members_as_percent_of_their_mean_size": null}}}, {"quantity": "the threshold at 0 K of dissociative ionisation, in eV", "methods_and_checks": ["A threshold is the least energy that an electron has to bring for the parts at rest, with no barrier or resonance calculated, and a negative one means that the step gives out energy. Single points in PySCF, in a triple-zeta basis with diffuse functions (quadruple zeta for CCSD(T)), on ωB97X-D3(BJ) structures, with a shared spin–orbit shift and, unless the value is vertical, zero-point energy. A member may never have been made. Each ion has the lowest form that any start reached. Other isomers weren't searched for, and may lie lower. The check that follows covers only the members that are marked as within it. On 16 measured thresholds of dissociative ionisation (of halomethanes, three hydrides and three carbonyls), ωB97M-V is off by a mean of 0.25 eV (2.1%), which passes the limit of 3% that was set beforehand, as do its trends."], "members": [{"member": "e⁻ + SnH3Et → SnH2Et⁺ + H + 2 e⁻", "ωB97M-V": 10.18, "PBE0-D3(BJ)": 10.09, "r²SCAN-D4": 10.2, "B2GP-PLYP-D3(BJ)": 10.09, "CCSD(T)": 10.25}, {"member": "e⁻ + SnH2Et2 → SnHEt2⁺ + H + 2 e⁻", "ωB97M-V": 9.71, "PBE0-D3(BJ)": 9.58, "r²SCAN-D4": 9.68, "B2GP-PLYP-D3(BJ)": 9.61, "CCSD(T)": 9.79}, {"member": "e⁻ + SnHEt3 → SnEt3⁺ + H + 2 e⁻", "ωB97M-V": 9.32, "PBE0-D3(BJ)": 9.16, "r²SCAN-D4": 9.25, "B2GP-PLYP-D3(BJ)": 9.21, "CCSD(T)": 9.39}], "agreement": {"margin": 0.05, "all methods": {"on_each_member's_sign": {"agree": 3, "disagree": 0}, "on_each_pair's_order": {"agree": 3, "disagree": 0}}, "PBE0-D3(BJ) against ωB97M-V": {"on_each_member's_sign": {"agree": 3, "disagree": 0}, "on_each_pair's_order": {"agree": 3, "disagree": 0}, "mean_difference": -0.127, "mean_absolute_difference_as_percent_of_the_mean_size": 1.3, "mean_absolute_difference_in_changes_between_members_as_percent_of_their_mean_size": 8.1}, "r²SCAN-D4 against ωB97M-V": {"on_each_member's_sign": {"agree": 3, "disagree": 0}, "on_each_pair's_order": {"agree": 3, "disagree": 0}, "mean_difference": -0.0267, "mean_absolute_difference_as_percent_of_the_mean_size": 0.4, "mean_absolute_difference_in_changes_between_members_as_percent_of_their_mean_size": 10.5}, "B2GP-PLYP-D3(BJ) against ωB97M-V": {"on_each_member's_sign": {"agree": 3, "disagree": 0}, "on_each_pair's_order": {"agree": 3, "disagree": 0}, "mean_difference": -0.1, "mean_absolute_difference_as_percent_of_the_mean_size": 1.0, "mean_absolute_difference_in_changes_between_members_as_percent_of_their_mean_size": 2.3}, "CCSD(T) against ωB97M-V": {"on_each_member's_sign": {"agree": 3, "disagree": 0}, "on_each_pair's_order": {"agree": 3, "disagree": 0}, "mean_difference": 0.0733, "mean_absolute_difference_as_percent_of_the_mean_size": 0.8, "mean_absolute_difference_in_changes_between_members_as_percent_of_their_mean_size": 1.2}}}, {"quantity": "the threshold at 0 K of dissociative attachment, with the electron on what remains, in eV", "methods_and_checks": ["A threshold is the least energy that an electron has to bring for the parts at rest, with no barrier or resonance calculated, and a negative one means that the step gives out energy. Single points in PySCF, in a triple-zeta basis with diffuse functions (quadruple zeta for CCSD(T)), on ωB97X-D3(BJ) structures, with a shared spin–orbit shift and, unless the value is vertical, zero-point energy. A member may never have been made. Each ion has the lowest form that any start reached. Other isomers weren't searched for, and may lie lower. Thresholds of attachment aren't checked against measurements."], "members": [{"member": "e⁻ + SnH3Et → SnH2Et⁻ + H", "ωB97M-V": 1.47, "PBE0-D3(BJ)": 1.41, "r²SCAN-D4": 1.39, "B2GP-PLYP-D3(BJ)": 1.43, "CCSD(T)": 1.44}, {"member": "e⁻ + SnH2Et2 → SnHEt2⁻ + H", "ωB97M-V": 1.56, "PBE0-D3(BJ)": 1.52, "r²SCAN-D4": 1.48, "B2GP-PLYP-D3(BJ)": 1.5, "CCSD(T)": 1.52}, {"member": "e⁻ + SnHEt3 → SnEt3⁻ + H", "ωB97M-V": 1.6, "PBE0-D3(BJ)": 1.57, "r²SCAN-D4": 1.51, "B2GP-PLYP-D3(BJ)": 1.53, "CCSD(T)": 1.55}], "agreement": {"margin": 0.05, "all methods": {"on_each_member's_sign": {"agree": 3, "disagree": 0}, "on_each_pair's_order": {"agree": 2, "disagree": 0, "too_close_to_tell": 1}}, "PBE0-D3(BJ) against ωB97M-V": {"on_each_member's_sign": {"agree": 3, "disagree": 0}, "on_each_pair's_order": {"agree": 2, "disagree": 0, "too_close_to_tell": 1}, "mean_difference": -0.0433, "mean_absolute_difference_as_percent_of_the_mean_size": 2.8, "mean_absolute_difference_in_changes_between_members_as_percent_of_their_mean_size": 23.1}, "r²SCAN-D4 against ωB97M-V": {"on_each_member's_sign": {"agree": 3, "disagree": 0}, "on_each_pair's_order": {"agree": 2, "disagree": 0, "too_close_to_tell": 1}, "mean_difference": -0.0833, "mean_absolute_difference_as_percent_of_the_mean_size": 5.4, "mean_absolute_difference_in_changes_between_members_as_percent_of_their_mean_size": 7.7}, "B2GP-PLYP-D3(BJ) against ωB97M-V": {"on_each_member's_sign": {"agree": 3, "disagree": 0}, "on_each_pair's_order": {"agree": 2, "disagree": 0, "too_close_to_tell": 1}, "mean_difference": -0.0567, "mean_absolute_difference_as_percent_of_the_mean_size": 3.7, "mean_absolute_difference_in_changes_between_members_as_percent_of_their_mean_size": 23.1}, "CCSD(T) against ωB97M-V": {"on_each_member's_sign": {"agree": 3, "disagree": 0}, "on_each_pair's_order": {"agree": 2, "disagree": 0, "too_close_to_tell": 1}, "mean_difference": -0.04, "mean_absolute_difference_as_percent_of_the_mean_size": 2.6, "mean_absolute_difference_in_changes_between_members_as_percent_of_their_mean_size": 15.4}}}]}